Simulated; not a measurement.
{"formula": "MnSn2S3", "space_group": "Pnma", "property": "effective masses", "method": {"name": "r²SCAN+rVV10 without spin–orbit coupling or phonons, as the bare bands' conductivity masses, averaged over each edge's carriers at 300 K", "program": "The DFT code and BoltzTraP2 26.3.1", "known_error": "We have no test on magnets, whose masses depend strongly on the functional."}, "notes": ["A carrier's mass is the harmonic mean over directions.", "The distance to the next band is the least at one k-point, among the states within 0.1 eV of the edge.", "Spin–orbit coupling on its heavy atoms can change the masses markedly.", "The moments are held in their order, which a real crystal may have lost at 300 K. Another order, even of nearly the same energy, can halve or double a heavy mass.", "The remaining notes are on the crystal's structure and ground state.", "Without a U, the gap in r²SCAN+rVV10 of a compound with moments on an open d shell can be several times too narrow.", "r²SCAN+rVV10 can choose the wrong magnetic order, or give one to a crystal that really has none."], "structure": {"cell": {"a": 8.435, "b": 4.016, "c": 17.006}, "sites": [["Mn", "4c", 0.1282, 0.25, 0.1301], ["Sn", "4c", 0.0689, 0.25, 0.7364], ["Sn", "4c", 0.1949, 0.25, 0.456], ["S", "4c", 0.02, 0.25, 0.8903], ["S", "4c", 0.1462, 0.25, 0.2716], ["S", "4c", 0.3704, 0.25, 0.0579]], "relaxed_in": "r²SCAN+rVV10", "starting_structure": "a calculated one from the Alexandria database"}, "values": {"electron_mass_mₑ": 0.45, "electron_masses_by_direction_mₑ": {"along b": 0.33, "along a": 0.35, "along c": 1.2}, "electron_density_of_states_mass_mₑ": 0.47, "effective_density_of_conduction_states_at_300_K_per_cm3": 8.2e+18, "distance_to_the_next_conduction_band_of_its_spin_eV": 0.0, "hole_mass_mₑ": 0.31, "hole_masses_by_direction_mₑ": {"along b": 0.18, "along a": 0.25, "along c": 3.0}, "hole_density_of_states_mass_mₑ": 0.47, "effective_density_of_valence_states_at_300_K_per_cm3": 8.1e+18, "distance_to_the_next_valence_band_of_its_spin_eV": 0.0}, "ground_state": {"method": "r²SCAN+rVV10", "program": "dft", "energy_above_hull_meV_per_atom": 105, "magnetic_order": "antiferromagnetic"}, "notes_on_the_results": {"notes": ["The magnetic cell is twice as large as the crystal's primitive cell. That folds the bands, so the next band can be the same one, brought from another wavevector."]}, "run_times": {"this_property": ["r²SCAN+rVV10 single point with band energies, 9 runs (48 atoms, 48 k-points, spin-polarised): from 68 s (bands at 20 k-points) to 5.6 min (bands at 259 k-points) on 16 vCPUs (AMD EPYC), summing to 39 min.", "BoltzTraP2, band interpolation and Boltzmann transport (48 atoms, 12 bands, 630 irreducible k-points): 8 s on 4 vCPUs (AMD EPYC).", "Together these used 11 vCPU-hours."]}}